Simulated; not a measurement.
{"formula": "Sr2Cu3AuSb4", "space_group": "P-4m2", "property": "plasma frequency and Fermi velocity", "method": {"name": "r²SCAN", "program": "The DFT code and BoltzTraP2 26.3.1", "known_error": "In our tests on 28 metals, its plasma frequencies missed the measured ones by 13% in the median and were mostly too high, most of all in the magnets Fe and FeSn, at 1.7 and 2.6 times the measured."}, "notes": ["BoltzTraP2 interpolated the bands from 594 irreducible k-points. The sums over the Fermi surface are at 300 K, without spin–orbit coupling. The plasma frequency is Drude's, unscreened. All electrons are taken to have one mean free path λ, which isn't calculated. Correlations that make electrons heavier are left out."], "structure": {"cell": {"a": 4.623, "c": 10.868}, "sites": [["Sr", "2g", 0, 0.5, 0.2412], ["Cu", "1a", 0, 0, 0], ["Cu", "2g", 0, 0.5, 0.6269], ["Au", "1b", 0.5, 0.5, 0], ["Sb", "1c", 0.5, 0.5, 0.5], ["Sb", "1d", 0, 0, 0.5], ["Sb", "2g", 0, 0.5, 0.8622]], "relaxed_in": "r²SCAN", "starting_structure": "a calculated one from the Alexandria database"}, "values": {"plasma_frequency_eV": 4.42, "rms_fermi_velocity_1e5_m_per_s": 7.46, "resistivity_times_mean_free_path_1e-16_ohm_m2": 20.5, "lowest_plasma_frequency_eV": 2.41, "highest_plasma_frequency_eV": 5.14, "resistivity_times_mean_free_path_along_best_axis_1e-16_ohm_m2": 15.5, "resistivity_times_mean_free_path_along_worst_axis_1e-16_ohm_m2": 56.6}, "ground_state": {"method": "r²SCAN", "program": "dft", "energy_above_hull_meV_per_atom": 43, "magnetic_order": "none"}, "notes_on_the_results": {"notes": ["The plasma frequency is 5.14 eV in the ab plane and 2.41 along c, with a root mean square of 4.42. On their own k-mesh, these sums have 0.31 states per eV and atom at the Fermi level.", "The resistivity times λ is 15.5 × 10⁻¹⁶ Ω m² in the ab plane and 56.6 along c, with a harmonic mean of 20.5."]}, "run_times": {"this_property": ["r²SCAN single point with band energies (10 atoms, 196 k-points, bands at 40 k-points): 32 s on 4 vCPUs (AMD EPYC).", "r²SCAN single point with band energies, 6 runs (10 atoms, 196 k-points): from 15 s (bands at 98 k-points) to 47 s (bands at 320 k-points) on 16 vCPUs (AMD EPYC), summing to 3.3 min.", "BoltzTraP2, band interpolation and Boltzmann transport, 4 runs (10 atoms, 6 bands): from 7 s (40 irreducible k-points) to 8 s (594 irreducible k-points) on 4 vCPUs (AMD EPYC), summing to 29 s.", "Together these used 57 vCPU-minutes."]}}